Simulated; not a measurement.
{"formula": "RbLaSe4", "space_group": "P4/nbm", "property": "band gap", "method": {"name": "HSE06, without phonons or spin–orbit coupling, but for the values that name the coupling", "program": "dft", "known_error": "In our tests on 150 semiconductors to which it gave 1 to 4 eV, HSE06 missed the measured gap by 0.3 eV on average, and was up to about 1 eV too narrow in ionic ones."}, "notes": ["HSE06's band edges were sought on its k-mesh, at points where the ground state's bands lie at or near their edges, and where its own levels pointed to a narrower gap. So a place that symmetry doesn't fix is usually taken from those bands, and is only rough.", "Coordinates of k are in the reciprocal axes of the conventional cell."], "values": {"band_gap_eV": 1.59, "gap_type": "indirect", "valence_top_at": "Γ", "conduction_bottom_at": "near k = (0.27, 0.27, 0)", "least_direct_gap_eV": 2.25, "least_direct_gap_at": "near k = (0.27, 0.27, 0)", "band_gap_with_spin_orbit_eV": 1.58}, "structure": {"origin_choice": 2, "cell": {"a": 6.439, "c": 8.632}, "sites": [["Rb", "2a", 0.25, 0.25, 0], ["La", "2b", 0.25, 0.25, 0.5], ["Se", "8m", 0.1185, 0.8815, 0.2887]], "relaxed_in": "r²SCAN+rVV10", "starting_structure": "a calculated one from the Open Quantum Materials Database"}, "ground_state": {"method": "r²SCAN+rVV10", "program": "dft", "energy_above_hull_meV_per_atom": 7, "band_gap_eV": 1.13, "magnetic_order": "none"}, "notes_on_the_results": {"notes": ["The gap with spin–orbit coupling is HSE06's, less the 0.01 eV that the coupling takes from the gap in r²SCAN on this structure."]}, "run_times": {"this_property": ["HSE06 single point with band energies (12 atoms, 54 k-points, bands at 4 k-points): 32 s on 16 vCPUs (AMD EPYC).", "r²SCAN single point, 2 runs (12 atoms): 9 s (36 k-points) and 14 s (96 k-points) on 4 vCPUs (AMD EPYC).", "r²SCAN single point with band energies, 3 runs (12 atoms, 36 k-points): from 8 s (bands at 21 k-points) to 17 s (bands at 43 k-points) on 4 vCPUs (AMD EPYC), summing to 35 s.", "r²SCAN+SOC single point with band energies (12 atoms, 36 k-points, with a search for the band edges over many further k-points): 17 s on 16 vCPUs (AMD EPYC).", "Together these used 17 vCPU-minutes.", "Of these, the runs added for a study of the band edges with spin–orbit coupling (methods run: r²SCAN, r²SCAN+SOC) used 8.4 vCPU-minutes.", "A calculation may also rest on runs that weren't added for it."]}}